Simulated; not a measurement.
{"formula": "HfVO4", "space_group": "P2/c", "property": "magnetic ground state among collinear orders", "method": {"name": "r²SCAN+U (U = 1 eV on V)", "program": "dft", "known_error": "On oxides and halides with a U in our tests, it told rightly whether a magnet has a net moment or is an antiferromagnet in 158 of 184, missed measured ordered moments by 0.3 μB on average, and gave an order to 10 of 11 that really have none. Its competing phases and elements may have used one too. Put on one zero, their energies agreed within 0.13 meV per atom in nine of ten, but about one magnetic run in fifty ended in another state."}, "notes": ["The moments are spins alone, and a site's is that within a sphere whose radius is about 0.4 of its atom's shortest bond.", "The values with spin–orbit coupling rest on a further run, with no atom moved and the spins started along c. All the others leave it out.", "A U can give moments to a compound with one d electron that really has none, as it does the metal SrVO₃, and VO₂, whose ions really pair."], "caution": "Some of these results are doubtful; see the notes after them.", "values": {"magnetic_order": "antiferromagnetic", "kind_of_order_is_decided_in_this_method": true, "net_moment_μB_per_formula_unit": 0.0, "site_moments_μB": {"V": [0.78, -0.78]}, "with_spin_orbit": {"sizes_of_spin_moments_μB": {"V": 0.78}}, "without_it_on_the_same_k_points": {"sizes_of_spin_moments_μB": {"V": 0.78}}, "list_of_orders": [{"order": "the ground state's order (spins opposed in none of the V–V pairs at 3.22 Å, none at 3.97 Å and all at 4.85 Å)", "energy_meV_per_magnetic_atom": -0.7}, {"order": "spins opposed in all of the V–V pairs at 3.22 Å, all at 3.97 Å and all at 4.85 Å", "energy_meV_per_magnetic_atom": -0.5}, {"order": "spins opposed in none of the V–V pairs at 3.22 Å, all at 3.97 Å and all at 4.85 Å", "energy_meV_per_magnetic_atom": -0.1}, {"order": "spins opposed in half of the V–V pairs at 3.22 Å, half at 3.97 Å and all at 4.85 Å", "energy_meV_per_magnetic_atom": -0.1}, {"order": "parallel spins", "energy_meV_per_magnetic_atom": 0}]}, "structure": {"cell": {"a": 4.852, "b": 5.116, "c": 5.002, "beta": 96.78}, "sites": [["Hf", "2e", 0, 0.2389, 0.25], ["V", "2f", 0.5, 0.6985, 0.25], ["O", "4g", 0.2365, 0.0789, 0.5948], ["O", "4g", 0.2527, 0.4359, 0.9822]], "relaxed_in": "r²SCAN+U (U = 1 eV on V)", "starting_structure": "a calculated one from the Alexandria database"}, "ground_state": {"method": "r²SCAN+U", "program": "dft", "energy_above_hull_meV_per_atom": 10}, "notes_on_the_results": {"notes": ["By their coarse meshes of k-points, the list's energies can be several meV off.", "The lowest orders that were compared lie within 1 meV per magnetic atom of each other, so in this method the crystal would order only below about 10 K, if at all, unless other pairs of spins couple more strongly.", "Spins are parallel out to 3.97 Å, and opposed in all of the V–V pairs at 4.85 Å and in none at 5.00 Å. The spins form alternating (100) layers, 4.8 Å apart.", "This is the lowest state found from 13 collinear starts. The list's distances and energies, per V, are from rougher runs with fewer k-points, on the structure relaxed from parallel spins. With the full k-points, and relaxed only where that promised a gain, this state lies 0.7 meV per V below parallel spins. Relaxing this order promised next to no gain, so its structure is the one to which the parallel start relaxed. The list leaves out further states, from +0.1 up.", "The electrons with a U may settle in several states, and this is the lowest that a search found in this cell."]}}